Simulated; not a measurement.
{"material": "amorphous SiO₂/largely crystalline HfO₂ with an oxide layer of V, at 10.9×10¹⁴ cations/cm²", "family": "thinner and thicker dipole layers between amorphous silica and largely crystalline hafnia", "design": {"dopant": "V", "codopant": null, "share": 50, "cations": 12}, "added_cations_1e14_per_cm2": {"V": 10.88}, "method": "Learned potentials made this structure. NEP89 quenched the two films, and PET-MAD relaxed them, and then, with every mass set to 25 u, melted the middle of the stack at 5000 K, held it at 3200 K for 4.5 ps, cooled it to 1400 K in 9 ps and then to 100 K, and relaxed it. r²SCAN at 500 eV (PAW, Γ point, dipole correction) then relaxed it for up to 12 steps, towards 0.12 eV/Å. Atoms tagged 0 stayed where the potentials put them, and those tagged 2 moved as one body. The undoped stacks' and crystalline oxides' values were calculated beforehand in the DFT code, with the same PAW files. A threshold shift is the vacuum step of a blank, which is the same stack with a layer of HfO₂, less this stack's. Each film's order is measured by the strongest Bragg peak of its outermost 12 cations, which is 1 in a perfect crystal. With only that many atoms, even a glass has a sizeable peak by chance. They are mostly atoms that are held during the melt, so either film can be less ordered nearer the layer. A cell counts only if a chain of bonds to oxygen joins the silica to the hafnia. By our own rule, a bond is within 1.25 times the sum of two covalent radii, or 3.1 Å for Ag, Cd, Hg, Tl, Pb, Bi and Po. This test wasn't applied to the blank's cells, or to those of the check against measurements. The blank's layer has as many cations as this one. What HSE06 adds to the blank is taken from a blank with eight.", "check_against_measurements": "At this dose the method failed its check. With La, Al and Y, mean shifts from the blank were 0.37 V off, where predicting no shift gives 0.29, though the three came out in the measured order. From the stack with no layer, which wasn't the check's zero, they were 0.20 V off. The measured values were interpolated or scaled from other doses, and the other elements and quantities are unchecked at this one. No measured shift was compared for V.", "limits": "There is no silicon channel, gate metal or fixed charge, and the layer was put at the interface by hand. The potentials have no explicit long-range electrostatics. PET-MAD's energies favour large dipoles more than r²SCAN's do, so it probably exaggerates differences between layers. The slab's free faces can set its gap. The melt's height is fixed by an assumed volume for each oxide, which the added thickness mostly repeats.", "zero_of_the_shifts": "The blank only adds HfO₂ to HfO₂, which should shift nothing, yet its vacuum step lies 0.41 ± 0.05 V from that of the stack with no layer, for an unknown cause. So the zero of these shifts is unsure by about that much, and those from the blank were mostly more negative than the measured ones.", "threshold_shift_of_all_cells_V": {"mean": -0.652, "standard_error": 0.079, "cells": 111, "mean_from_the_stack_with_no_layer": -0.259}, "r2SCAN": {"vacuum_step_hafnia_less_silica_eV": -1.13, "slab_gap_eV": 1.652, "highest_filled_state_shares": {"O": 0.95, "Si": 0.0, "Hf": 0.04, "V": 0.01}, "lowest_empty_state_shares": {"O": 0.25, "Si": 0.0, "Hf": 0.01, "V": 0.74}, "threshold_shift_V": -0.894, "largest_force_left_eV_per_angstrom": 0.11, "dopants": {"V": {"effective_coordination_number": 3.84, "oxygen_bond_angstrom": 1.722, "share_of_its_oxygens_on_Si": 0.15, "share_of_its_oxygens_on_Hf": 0.51}}, "strongest_Bragg_peak_of_the_outermost": {"Hf": 1.0, "Si": 0.66}, "fewest_bonds_to_cut_to_part_the_films": 3, "Si_O_Si_bridges": 44, "oxygens_on_one_Si": 8, "O_O_bonds": 0}, "structure_from_the_learned_potentials": {"cell_angstrom": [10.5, 10.5, 32.0], "elements": "O Si Si Si O O O Si O O O O O O O Si O O Si Si O O Si O O Si O O Si O Si O Si O Si O O O Si O O O O O Si Si O O O Si O O O O Si O O Si O O O O O Si O Si O Si Si Si O O O O O Hf O Hf O O Hf Hf Hf Hf Hf O O O Hf O O O O Hf O Hf O O O O O O O O O O O O O Hf O Hf Hf O Hf Hf O O O O Hf Hf O O O Hf O O Hf O Hf Hf Hf O O O Hf O O O O Hf O O V O O V V V O O O O O O O O O O O V V O O V V O O V V O O O O O O O V O O V O O O O", "tags": "111010100110101011000100100011101000011111101111011010101000010100111010111121111111212121222221221212221222122122211111211122211122221122122121111111111111111111111111111111111111111111", "positions_angstrom": [[6.369, 9.795, 11.617], [6.318, 10.258, 10.05], [2.555, 8.538, 11.235], [6.634, 8.382, 7.609], [8.416, 7.568, 12.753], [3.826, 2.789, 8.924], [7.813, 7.458, 10.507], [9.465, 2.589, 8.376], [0.504, 2.255, 7.913], [1.356, 2.409, 20.041], [1.87, 8.423, 9.749], [0.215, 10.23, 7.87], [5.808, 7.395, 12.54], [9.564, 5.928, 6.189], [4.974, 0.549, 9.665], [0.152, 10.073, 6.235], [1.633, 5.852, 9.745], [5.558, 3.042, 10.791], [8.408, 1.641, 5.94], [4.251, 2.934, 7.384], [5.741, 6.997, 7.611], [1.954, 9.843, 12.045], [5.97, 5.375, 7.532], [7.142, 5.053, 6.468], [6.764, 5.285, 11.534], [5.689, 0.572, 6.202], [8.088, 7.968, 7.065], [10.138, 7.206, 8.5], [1.994, 0.906, 11.55], [4.701, 9.448, 13.748], [5.722, 4.63, 10.464], [8.391, 1.663, 7.575], [4.468, 1.993, 10.188], [6.766, 9.087, 9.051], [2.854, 0.858, 6.248], [1.548, 0.157, 5.575], [4.211, 0.313, 5.532], [1.31, 0.877, 10.087], [0.744, 7.222, 9.671], [10.047, 3.798, 13.033], [4.207, 5.312, 10.586], [9.227, 9.868, 11.07], [2.007, 4.352, 11.82], [4.683, 4.481, 7.085], [9.01, 8.25, 11.338], [7.176, 6.82, 11.89], [5.662, 5.745, 16.101], [9.503, 2.118, 9.952], [3.076, 2.492, 6.322], [1.142, 3.507, 12.899], [2.529, 7.015, 11.877], [6.43, 4.784, 8.967], [10.404, 7.496, 11.032], [9.149, 4.119, 7.98], [9.995, 1.418, 16.427], [2.651, 0.53, 7.858], [9.154, 1.787, 15.094], [9.586, 7.378, 6.966], [9.504, 0.503, 5.541], [8.792, 3.213, 5.541], [6.974, 1.133, 5.351], [3.443, 1.606, 11.378], [6.045, 9.573, 6.696], [5.238, 8.889, 12.339], [5.433, 1.809, 7.238], [8.686, 4.574, 6.486], [8.531, 1.552, 12.323], [8.744, 0.956, 10.846], [2.65, 5.608, 11.016], [1.196, 0.878, 8.492], [9.176, 3.185, 20.545], [10.424, 8.464, 6.069], [8.368, 2.466, 23.021], [10.23, 1.149, 21.705], [5.33, 5.019, 22.471], [2.71, 3.653, 19.089], [10.092, 1.276, 24.834], [3.234, 4.049, 22.574], [4.84, 7.974, 22.966], [1.852, 5.365, 19.589], [8.587, 6.566, 21.57], [9.996, 3.538, 22.404], [10.115, 9.477, 22.583], [6.475, 9.227, 22.479], [6.592, 5.055, 26.222], [10.314, 5.467, 21.716], [4.843, 9.007, 26.587], [4.812, 10.459, 22.751], [4.843, 7.639, 25.116], [1.064, 10.188, 19.725], [3.087, 3.804, 24.636], [6.591, 6.523, 24.828], [10.095, 3.804, 24.639], [10.091, 5.053, 26.225], [3.089, 1.275, 24.831], [8.191, 1.292, 21.082], [4.839, 3.758, 26.587], [1.344, 9.004, 26.588], [7.474, 3.563, 13.903], [10.09, 6.523, 24.832], [6.439, 0.217, 20.953], [1.344, 3.757, 26.599], [1.341, 0.946, 26.649], [8.341, 0.95, 26.648], [4.562, 4.334, 18.259], [8.338, 6.202, 26.646], [6.598, 3.802, 24.639], [4.842, 0.948, 26.641], [4.855, 2.626, 23.052], [4.842, 2.389, 25.115], [6.599, 9.052, 24.633], [4.894, 1.475, 21.29], [1.341, 7.638, 25.114], [1.34, 6.2, 26.646], [8.342, 7.64, 25.114], [8.774, 3.716, 18.668], [7.606, 1.868, 18.833], [2.628, 5.767, 22.117], [1.438, 10.374, 22.61], [1.34, 7.91, 22.958], [10.092, 10.3, 26.219], [3.176, 9.23, 22.51], [1.421, 3.032, 22.874], [3.087, 0.569, 21.072], [3.093, 6.524, 24.832], [6.594, 10.304, 26.218], [10.094, 9.053, 24.632], [8.217, 7.807, 23.056], [1.323, 6.792, 21.071], [9.691, 10.498, 17.12], [1.341, 2.391, 25.123], [8.344, 2.393, 25.121], [3.091, 10.3, 26.218], [8.347, 3.758, 26.598], [2.752, 8.276, 20.66], [7.994, 4.907, 22.586], [3.09, 5.052, 26.223], [6.595, 1.274, 24.828], [4.223, 9.476, 18.955], [4.843, 6.2, 26.649], [8.345, 9.007, 26.589], [9.893, 9.318, 18.688], [3.091, 9.052, 24.631], [6.555, 2.88, 21.241], [2.836, 8.753, 18.864], [6.956, 7.936, 20.778], [3.718, 3.275, 20.782], [2.456, 0.79, 16.665], [4.62, 7.011, 16.671], [5.3, 10.237, 15.277], [8.261, 10.312, 22.641], [2.101, 9.797, 17.419], [7.415, 0.906, 9.974], [6.063, 10.358, 17.102], [2.706, 1.981, 17.774], [3.283, 6.335, 15.527], [4.126, 8.857, 11.16], [5.883, 2.433, 16.712], [4.956, 1.534, 19.126], [4.061, 3.839, 15.665], [7.84, 5.762, 19.765], [2.687, 4.722, 15.602], [6.527, 3.924, 22.666], [3.195, 7.338, 17.893], [1.986, 4.599, 17.206], [5.63, 4.172, 16.997], [8.76, 2.698, 13.631], [9.998, 8.026, 21.11], [0.67, 6.767, 16.421], [0.877, 6.143, 17.869], [7.092, 7.233, 19.181], [0.785, 7.649, 18.934], [9.901, 2.642, 17.465], [1.723, 3.983, 14.347], [6.463, 0.571, 14.643], [5.167, 8.344, 15.939], [8.909, 10.312, 19.944], [1.042, 1.278, 15.816], [6.17, 1.312, 18.007], [1.237, 1.897, 12.591], [3.848, 0.713, 15.6], [1.345, 0.918, 20.875], [5.671, 7.056, 18.302], [9.956, 5.292, 18.229], [8.293, 8.048, 18.329], [7.188, 4.391, 17.611]]}, "structure_after_r2SCAN": {"cell_angstrom": [10.5, 10.5, 32.0], "elements": "O Si Si Si O O O Si O O O O O O O Si O O Si Si O O Si O O Si O O Si O Si O Si O Si O O O Si O O O O O Si Si O O O Si O O O O Si O O Si O O O O O Si O Si O Si Si Si O O O O O Hf O Hf O O Hf Hf Hf Hf Hf O O O Hf O O O O Hf O Hf O O O O O O O O O O O O O Hf O Hf Hf O Hf Hf O O O O Hf Hf O O O Hf O O Hf O Hf Hf Hf O O O Hf O O O O Hf O O V O O V V V O O O O O O O O O O O V V O O V V O O V V O O O O O O O V O O V O O O O", "tags": "111010100110101011000100100011101000011111101111011010101000010100111010111121111111212121222221221212221222122122211111211122211122221122122121111111111111111111111111111111111111111111", "positions_angstrom": [[6.414, 9.755, 11.599], [6.363, 10.263, 10.053], [2.589, 8.516, 11.206], [6.634, 8.382, 7.609], [8.459, 7.517, 12.709], [3.826, 2.789, 8.924], [7.881, 7.426, 10.455], [9.465, 2.589, 8.376], [0.504, 2.255, 7.913], [2.009, 2.305, 19.904], [1.911, 8.421, 9.715], [0.215, 10.23, 7.87], [5.85, 7.325, 12.433], [9.564, 5.928, 6.189], [5.035, 0.558, 9.635], [0.152, 10.073, 6.235], [1.689, 5.859, 9.683], [5.579, 3.03, 10.787], [8.408, 1.641, 5.94], [4.251, 2.934, 7.384], [5.741, 6.997, 7.611], [1.991, 9.81, 12.024], [5.97, 5.375, 7.532], [7.142, 5.053, 6.468], [6.85, 5.224, 11.518], [5.689, 0.572, 6.202], [8.088, 7.968, 7.065], [10.138, 7.206, 8.5], [2.042, 0.867, 11.529], [4.857, 9.353, 13.752], [5.761, 4.612, 10.464], [8.391, 1.663, 7.575], [4.499, 1.984, 10.167], [6.766, 9.087, 9.051], [2.854, 0.858, 6.248], [1.548, 0.157, 5.575], [4.211, 0.313, 5.532], [1.316, 0.859, 10.086], [0.785, 7.22, 9.633], [10.314, 3.791, 13.277], [4.263, 5.318, 10.568], [9.272, 9.834, 11.064], [2.05, 4.326, 11.723], [4.683, 4.481, 7.085], [9.068, 8.217, 11.312], [7.241, 6.774, 11.83], [6.339, 5.515, 15.827], [9.526, 2.125, 9.948], [3.076, 2.492, 6.322], [1.375, 3.473, 12.918], [2.569, 6.991, 11.833], [6.43, 4.784, 8.967], [10.467, 7.476, 11.015], [9.149, 4.119, 7.98], [10.651, 1.168, 16.333], [2.651, 0.53, 7.858], [9.692, 1.526, 15.068], [9.586, 7.378, 6.966], [9.504, 0.503, 5.541], [8.792, 3.213, 5.541], [6.974, 1.133, 5.351], [3.49, 1.557, 11.352], [6.045, 9.573, 6.696], [5.293, 8.829, 12.296], [5.433, 1.809, 7.238], [8.686, 4.574, 6.486], [8.768, 1.552, 12.351], [8.827, 0.941, 10.863], [2.696, 5.6, 10.958], [1.196, 0.878, 8.492], [9.806, 3.026, 20.367], [10.424, 8.464, 6.069], [8.978, 2.342, 22.832], [10.844, 1.01, 21.55], [5.961, 4.856, 22.261], [3.384, 3.522, 18.939], [10.715, 1.138, 24.646], [3.852, 3.899, 22.402], [5.467, 7.84, 22.77], [2.529, 5.232, 19.409], [9.225, 6.412, 21.384], [10.62, 3.406, 22.224], [10.748, 9.345, 22.389], [7.11, 9.073, 22.297], [7.215, 4.917, 26.035], [10.955, 5.323, 21.521], [5.466, 8.869, 26.399], [5.454, 10.324, 22.6], [5.466, 7.501, 24.929], [1.603, 10.115, 19.63], [3.711, 3.667, 24.449], [7.215, 6.385, 24.64], [10.718, 3.666, 24.452], [10.714, 4.916, 26.038], [3.713, 1.138, 24.644], [8.805, 1.142, 20.925], [5.462, 3.62, 26.4], [1.968, 8.866, 26.401], [7.827, 3.339, 14.217], [10.714, 6.386, 24.645], [7.061, 0.062, 20.787], [1.967, 3.619, 26.412], [1.964, 0.808, 26.462], [8.965, 0.812, 26.46], [5.259, 4.15, 18.057], [8.961, 6.064, 26.458], [7.222, 3.664, 24.452], [5.466, 0.81, 26.454], [5.487, 2.484, 22.868], [5.466, 2.251, 24.928], [7.222, 8.914, 24.446], [5.514, 1.317, 21.123], [1.964, 7.5, 24.926], [1.964, 6.062, 26.459], [8.966, 7.503, 24.927], [9.462, 3.541, 18.488], [8.235, 1.7, 18.628], [3.247, 5.616, 21.954], [2.07, 10.272, 22.469], [1.947, 7.789, 22.743], [10.715, 10.163, 26.032], [3.814, 9.116, 22.337], [2.05, 2.876, 22.681], [3.734, 0.374, 20.881], [3.717, 6.386, 24.644], [7.217, 10.166, 26.031], [10.717, 8.915, 24.445], [8.868, 7.67, 22.853], [1.967, 6.646, 20.892], [10.38, 10.251, 17.037], [1.964, 2.253, 24.935], [8.967, 2.255, 24.933], [3.714, 10.162, 26.031], [8.97, 3.62, 26.41], [3.42, 8.125, 20.476], [8.63, 4.764, 22.402], [3.714, 4.915, 26.036], [7.219, 1.137, 24.641], [5.132, 9.116, 18.864], [5.467, 6.063, 26.462], [8.968, 8.869, 26.402], [10.536, 9.103, 18.632], [3.714, 8.914, 24.444], [7.179, 2.736, 21.048], [3.69, 8.52, 18.701], [7.594, 7.752, 20.568], [4.38, 3.128, 20.61], [3.135, 0.664, 16.551], [5.338, 6.8, 16.416], [5.848, 10.009, 15.15], [8.889, 10.172, 22.482], [2.972, 9.684, 17.412], [7.461, 0.912, 10.049], [6.671, 10.176, 16.926], [3.33, 1.909, 17.609], [3.984, 6.183, 15.291], [4.159, 8.847, 11.14], [6.513, 2.238, 16.516], [5.577, 1.329, 18.943], [4.653, 3.668, 15.462], [8.526, 5.581, 19.571], [3.319, 4.592, 15.418], [7.159, 3.772, 22.48], [3.952, 7.121, 17.676], [2.694, 4.495, 17.049], [6.322, 3.972, 16.79], [9.115, 2.553, 13.752], [10.626, 7.887, 20.864], [1.378, 6.595, 16.221], [1.563, 5.991, 17.685], [7.758, 7.033, 18.976], [1.509, 7.488, 18.744], [10.606, 2.413, 17.354], [2.237, 3.876, 14.235], [7.033, 0.148, 14.359], [5.9, 8.135, 15.671], [9.507, 10.137, 19.813], [1.678, 1.023, 15.686], [6.798, 1.127, 17.833], [1.329, 1.871, 12.585], [4.517, 0.67, 15.526], [1.972, 0.811, 20.752], [6.392, 6.802, 18.02], [10.647, 5.108, 18.024], [8.958, 7.844, 18.137], [7.868, 4.197, 17.418]]}, "notes_on_the_results": {"note": "This is one small cell. Its step scatters from cell to cell by 0.6 to 1.2 V, depending on the layer, so only the mean of many is a prediction. A state's shares are as the DFT code divides it among the atoms, and another division would give other shares. In 27 of the 111 cells in the mean, cutting 3 bonds or fewer would part the two films. The other 84 have a mean shift of −0.61 ± 0.08 V."}, "run_times": ["melt and quench of 2 cells with the learned potential PET-MAD, 64 runs (186 atoms): 2,496 to 8,073 s each on 4 vCPUs (AMD EPYC, Intel Xeon).", "r²SCAN relaxation, 127 runs (186 atoms): 136 to 1,476 s each on 16 vCPUs (AMD EPYC, Intel Xeon).", "HSE06 single point, 4 runs (186 atoms): 783 to 1,793 s each on 16 vCPUs (AMD EPYC, Intel Xeon)."]}